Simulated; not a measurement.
{"formula": "TiZn2", "space_group": "Fd-3m", "property": "magnetic moments under pressure", "method": {"name": "r²SCAN, from cells of slightly less and more volume with the shape and atoms relaxed, at 0 K", "program": "dft", "known_error": "In our tests of r²SCAN on three strongly magnetic metals, the net moment's fall with pressure was within 12% of the measured one in two of them, but three times too small in YFe₂, and in 29 crystals whose d ln m/d ln V was 1 or more, another meta-GGA found no magnetic order in half, and typically differed by a factor of two in the rest."}, "notes": ["The remaining notes are on the crystal's structure and ground state.", "r²SCAN can give a metal moments that are too large, or that the real one lacks, and can choose the wrong order."], "values": {"log_moment_slope_with_log_volume": 0.6, "hydrostatic_bulk_modulus_GPa": 118}, "structure": {"origin_choice": 2, "cell": {"a": 7.077}, "sites": [["Ti", "8a", 0.125, 0.125, 0.125], ["Zn", "16d", 0.5, 0.5, 0.5]], "relaxed_in": "r²SCAN", "starting_structure": "a calculated one from the Open Quantum Materials Database"}, "ground_state": {"method": "r²SCAN", "program": "dft", "energy_above_hull_meV_per_atom": 0, "magnetic_order": "ferromagnetic"}, "notes_on_the_results": {"notes": ["With 2% less and more volume (steps of 0.02 in ln V), and the shape and atoms relaxed, in the same magnetic order, the pressure changes by +2.47 and −2.25 GPa, which is a bulk modulus of 118 GPa.", "The integral of the spin density's size, which is 0.48 μB per atom, changes by −1.16% when squeezed and by +1.24% when stretched, so d ln m/d ln V is 0.60. The net moment changes by −0.015 and +0.016 μB per formula unit."]}, "run_times": {"this_property": ["r²SCAN relaxation in a fixed cell, 3 runs (6 atoms, 1,024 k-points, spin-polarised, 1 step): 4 to 7 s each on 16 vCPUs, summing to 15 s."]}}